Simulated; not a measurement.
{"formula": "VNi2PdPt", "space_group": "P2_1/m", "property": "plasma frequency and Fermi velocity", "method": {"name": "r²SCAN", "program": "The DFT code and BoltzTraP2 26.3.1", "known_error": "In our tests on 28 metals, its plasma frequencies missed the measured ones by 13% in the median and were mostly too high, most of all in the magnets Fe and FeSn, at 1.7 and 2.6 times the measured."}, "notes": ["BoltzTraP2 interpolated the bands from 8506 irreducible k-points. The sums over the Fermi surface are at 300 K, without spin–orbit coupling. The plasma frequency is Drude's, unscreened. All electrons are taken to have one mean free path λ, which isn't calculated. Correlations that make electrons heavier are left out."], "values": {"plasma_frequency_eV": 2.87, "rms_fermi_velocity_1e5_m_per_s": 2.45, "resistivity_times_mean_free_path_1e-16_ohm_m2": 16.5, "lowest_plasma_frequency_eV": 2.14, "highest_plasma_frequency_eV": 3.22, "resistivity_times_mean_free_path_along_best_axis_1e-16_ohm_m2": 13.5, "resistivity_times_mean_free_path_along_worst_axis_1e-16_ohm_m2": 29.1}, "structure": {"cell": {"a": 5.885, "b": 3.68, "c": 5.933, "beta": 91.26}, "sites": [["V", "2e", 0.0625, 0.25, 0.3233], ["Ni", "2e", 0.6614, 0.25, 0.5596], ["Ni", "2e", 0.8623, 0.25, 0.9468], ["Pd", "2e", 0.4427, 0.25, 0.157], ["Pt", "2e", 0.2321, 0.25, 0.7255]], "relaxed_in": "r²SCAN", "starting_structure": "a calculated one from the Alexandria database"}, "ground_state": {"method": "r²SCAN", "program": "dft", "energy_above_hull_meV_per_atom": 79, "magnetic_order": "none"}, "notes_on_the_results": {"notes": ["The plasma frequency is 3.22 eV along [101], 3.14 along b and 2.14 at 2° from [10−1], with a root mean square of 2.87. On their own k-mesh, these sums have 0.67 states per eV and atom at the Fermi level.", "The resistivity times λ is 13.5 × 10⁻¹⁶ Ω m² at 6° from [101], 13.6 along b and 29.1 at 5° from [10−1], with a harmonic mean of 16.5."]}, "run_times": {"this_property": ["r²SCAN single point with band energies, 21 runs (10 atoms, 350 k-points): from 13 s (bands at 320 k-points) to 38 s (bands at 783 k-points) on 16 vCPUs, summing to 8.2 min.", "BoltzTraP2, band interpolation and Boltzmann transport, 4 runs (10 atoms, 9 bands): from 4 s (168 irreducible k-points) to 42 s (3,133 irreducible k-points) on 4 vCPUs (Intel Xeon), summing to 57 s.", "BoltzTraP2, band interpolation and Boltzmann transport (10 atoms, 9 bands, 8,506 irreducible k-points): 3.9 min on 32 vCPUs (AMD EPYC).", "Together these used 4.3 vCPU-hours."]}}